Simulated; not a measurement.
{"material": "amorphous C₄₅H₄₅B₁₀ at 2.194 g/cm³", "nominal_atomic_percent": {"B": 10.0, "C": 45.0, "H": 45.0}, "how_its_cells_were_made": "Learned potentials (NEPs) cooled 6 melts of about 147 atoms (starting temperature 4000 K) at 8.8 to 560 K/ps, at the stated density. Of several coolings of each, the amorphous one of lowest energy was annealed by the learned potential PET-MAD. The amorphous ones were 6 from NEP89. VASP, in r²SCAN+rVV10 without spin, then relaxed each glass's atoms at 0 K. Springs hindered gas molecules from forming while it was hot. The density is an input. So fast a quench leaves far more dangling bonds than a real film has, and the composition may really crystallise or unmix.", "cell": "Number 2 of 6. One cell's values scatter about the glass's.", "atoms_in_the_cell": {"B": 15, "C": 67, "H": 67}, "structure": {"method": "A learned potential's quench, last relaxed in r²SCAN+rVV10 by our DFT code.", "cubic_cell_side_angstrom": 9.217, "positions_angstrom": {"B": [[7.85, 1.14, 5.18], [7.69, 0.49, 6.77], [5.36, 5.91, 4.99], [6.12, 3.77, 5.41], [8.13, 5.03, 6.78], [7.59, 2.77, 5.87], [8.05, 4.46, 8.46], [7.35, 2.15, 7.47], [4.65, 8.68, 7.92], [6.78, 6.81, 5.15], [5.16, 1.41, 6.18], [1.76, 3.12, 6.9], [8.72, 1.71, 6.58], [6.43, 0.2, 5.63], [6.57, 5.27, 5.99]], "C": [[4.23, 5.2, 9.06], [1.52, 7.32, 0.58], [7.44, 0.71, 1.95], [5.29, 3.55, 4.09], [7.75, 4.27, 5.48], [5.92, 7.63, 1.17], [1.43, 8.58, 7.49], [4.0, 2.69, 4.33], [1.59, 7.4, 4.42], [2.85, 3.6, 3.72], [7.39, 2.99, 2.77], [0.2, 2.15, 1.95], [7.68, 8.18, 6.99], [7.69, 2.93, 8.76], [3.48, 8.7, 2.35], [3.31, 3.0, 6.86], [1.26, 7.73, 1.96], [4.23, 1.46, 3.5], [1.39, 6.14, 7.89], [6.04, 2.62, 6.62], [1.13, 8.72, 4.55], [3.03, 1.04, 8.11], [6.71, 5.27, 1.64], [3.67, 4.03, 0.58], [9.22, 8.98, 3.62], [1.84, 7.25, 6.96], [5.46, 9.02, 0.97], [8.18, 1.74, 2.67], [0.35, 8.88, 2.17], [6.41, 7.95, 6.16], [3.32, 9.06, 8.92], [1.12, 1.0, 1.95], [4.11, 1.71, 1.28], [0.46, 6.55, 8.99], [8.25, 8.81, 1.35], [1.48, 6.66, 5.63], [1.6, 3.42, 4.54], [4.3, 2.7, 0.13], [7.41, 7.54, 1.6], [5.13, 7.54, 6.92], [8.73, 1.12, 3.93], [2.46, 0.24, 4.57], [4.36, 6.67, 5.95], [3.4, 0.4, 3.49], [5.79, 0.15, 8.78], [0.47, 5.73, 3.2], [4.93, 5.0, 3.72], [3.39, 5.05, 3.74], [5.6, 5.64, 2.5], [2.04, 0.7, 7.02], [3.57, 2.25, 8.14], [5.19, 1.71, 2.41], [6.12, 0.69, 1.92], [2.75, 0.92, 5.71], [2.18, 3.88, 0.53], [3.94, 7.33, 2.8], [2.92, 6.14, 2.8], [7.67, 6.11, 1.19], [8.74, 5.49, 0.33], [5.16, 6.85, 2.15], [0.97, 1.84, 7.13], [5.89, 2.97, 2.8], [3.71, 2.05, 5.71], [1.57, 6.77, 3.08], [6.82, 5.26, 7.65], [1.88, 8.53, 8.94], [3.99, 0.16, 1.06]], "H": [[7.62, 7.78, 7.99], [0.64, 2.98, 2.48], [6.8, 9.07, 8.6], [3.17, 2.02, 1.71], [1.24, 4.14, 7.01], [0.8, 1.91, 8.22], [1.7, 4.62, 1.15], [3.76, 5.92, 6.47], [3.95, 4.16, 1.62], [5.27, 5.3, 0.1], [1.92, 5.68, 5.62], [6.02, 4.62, 7.95], [0.04, 4.79, 0.96], [0.51, 5.31, 4.18], [0.71, 8.89, 5.54], [2.39, 6.68, 0.62], [5.84, 7.12, 0.21], [1.57, 4.14, 5.35], [5.93, 6.92, 4.26], [8.92, 4.25, 7.55], [8.58, 2.41, 9.05], [5.77, 1.22, 8.66], [7.76, 3.6, 3.56], [1.27, 0.11, 0.1], [7.81, 6.81, 4.57], [0.61, 4.94, 2.48], [2.64, 3.26, 2.71], [4.17, 7.48, 3.85], [8.27, 4.59, 4.61], [4.82, 0.53, 6.94], [1.78, 1.03, 1.11], [7.08, 2.08, 4.85], [3.85, 3.93, 6.74], [3.79, 6.16, 0.12], [1.89, 2.91, 0.87], [0.9, 5.43, 7.29], [0.36, 8.72, 7.47], [0.01, 2.53, 0.98], [1.74, 1.1, 2.81], [0.67, 3.53, 4.03], [8.51, 7.69, 6.49], [7.33, 7.52, 2.69], [5.41, 6.85, 7.7], [1.76, 3.99, 8.76], [3.17, 5.36, 4.74], [5.57, 3.64, 2.03], [2.34, 8.46, 2.1], [2.91, 7.31, 7.04], [0.4, 6.48, 5.65], [5.58, 3.25, 7.36], [8.46, 9.0, 0.3], [8.68, 6.03, 6.7], [4.13, 5.12, 7.99], [6.7, 4.34, 1.13], [3.65, 7.27, 5.38], [5.35, 2.88, 9.17], [2.9, 5.72, 1.81], [5.47, 0.81, 5.02], [6.77, 6.21, 8.13], [9.02, 7.31, 8.6], [7.72, 3.52, 1.9], [1.58, 2.43, 4.95], [0.39, 1.69, 4.16], [8.71, 6.17, 3.07], [8.47, 8.24, 3.88], [6.99, 2.76, 0.35], [2.26, 5.65, 8.28]]}}, "density": {"method": "It's an input.", "g_per_cm3": 2.19}, "pressure": {"method": "The static pressure at that density, in r²SCAN+rVV10 by our DFT code.", "known_error": "It was within 1.5 GPa of VASP's in 19 films. It depends on the quench, and isn't a prediction of a deposited film's stress.", "caution": "Some of these results are doubtful; see the notes after them.", "gpa": 22.8, "notes_on_the_results": {"caution": ["At this density the quenched network is strongly compressed, so the values below aren't those of a film that is free of stress."]}}, "thermal_conductivity": {"method": "Calculated by the harmonic theory of Allen and Feldman, in r²SCAN+rVV10 without spin, by our plane-wave PAW DFT code. That relaxed the cell's atoms again at its volume, to 0.003 eV/Å, and found its force constants by perturbation theory, at 500 eV and the k-point (¼, ¼, ¼). They were interpolated to 4×4×4 wavevectors. The long-ranged forces of the Born charges are left out in this cell, where the filled and empty levels at that k-point, which may be a defect's, lie within 0.5 eV, and the levels there are smeared by 0.05 eV. A mode's diffusivity sums its couplings to the others by the heat flux, and we gave that sum's delta function a Gaussian's standard deviation of 2.5 meV, which is four spacings of the lower half of the modes. The modes have Bose–Einstein statistics, and the structure is frozen at every temperature. Anharmonicity, the long free paths of sound waves, any electrons' heat and a film's interfaces are left out.", "known_error": "It failed its check, and can read far too low. For 17 films of silicon nitride, silicon and carbon at room temperature, it gave a median 0.7 of the measured value, and 0.4 to 1.0 for eight in ten. It told them apart no better than one constant does. Hydrogenated silicon came out at a third of the measured value, and a bulk diamond-like carbon at under a tenth. Three carbon films read 0.8 to 1.5 at room temperature, and 0.4 to 0.9 at 100 K.", "cautions": ["Some of these results are doubtful; see the notes after them."], "at_300_k_w_per_m_k": 1.43, "along_x_y_and_z_at_300_k_w_per_m_k": [1.39, 1.43, 1.46], "by_temperature_w_per_m_k": {"100 K": 0.425, "150 K": 0.735, "200 K": 1.01, "250 K": 1.24, "300 K": 1.43, "400 K": 1.71, "500 K": 1.91, "600 K": 2.04}, "notes_on_the_results": {"cautions": ["In this cell, halving or doubling the Gaussian changes the value at 100 K by 23%."]}}, "run_times": ["r²SCAN+rVV10 relaxation, perturbation theory and Allen–Feldman sums in our DFT code (149 atoms): 559 s on 16 vCPUs (AMD EPYC)."]}